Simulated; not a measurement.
{"series": "Loss of OiPr from Hf(OiPr)3Z as a radical, in the gas", "what_changes": "the ligand Z, which stays", "about": "These values are gathered from the members' own records, and the series may have further members that aren't given here. A pair of members is compared in the methods that have both. The methods disagree on it if two put it in opposite orders, each by more than any stated margin, and it's otherwise too close to tell if one is within that margin. Signs are counted likewise. A percentage is null where the mean size is within the margin. Agreement between methods doesn't show that they're right.", "quantities": [{"quantity": "the reaction's enthalpy at 298 K, in kJ/mol", "methods_and_checks": ["Single points, in Gaussian bases, on PBE0-D3(BJ) structures, with shared vibrational and spin–orbit terms. CCSD(T) is in a triple-zeta basis, with MP2's correction to quadruple zeta. A member may never have been made. The check that follows covers only the members that are marked as within it. On 30 measured transition metals' bond enthalpies (nearly all to F, Cl or methyl, and none of them to Zr or Hf), ωB97M-V is off by a mean of 18 kJ/mol (4.8%), and passes the marks that were set beforehand."], "members": [{"member": "HfCp(OiPr)3 (Z = Cp)", "ωB97M-V": 475.4, "PBE0-D3(BJ)": 454.7, "r²SCAN-D4": 453.1, "ωB97M(2)": 479.4}, {"member": "Hf(MeCp)(OiPr)3 (Z = MeCp, methylcyclopentadienyl)", "ωB97M-V": 476.8, "PBE0-D3(BJ)": 454.5, "r²SCAN-D4": 452.8, "ωB97M(2)": 480.1}, {"member": "HfCl(OiPr)3 (Z = Cl)", "ωB97M-V": 505.3, "PBE0-D3(BJ)": 486.8, "r²SCAN-D4": 481.8, "ωB97M(2)": 508.9, "CCSD(T)": 520.0}, {"member": "Hf(NMe2)(OiPr)3 (Z = NMe2, dimethylamido)", "ωB97M-V": 499.3, "PBE0-D3(BJ)": 478.2, "r²SCAN-D4": 473.1, "ωB97M(2)": 500.6, "CCSD(T)": 509.4}, {"member": "Hf(OiPr)4 (Z = OiPr, isopropoxo)", "ωB97M-V": 497.6, "PBE0-D3(BJ)": 477.4, "r²SCAN-D4": 471.3, "ωB97M(2)": 498.7}], "agreement": {"margin": 4.0, "all methods": {"on_each_member's_sign": {"agree": 5, "disagree": 0}, "on_each_pair's_order": {"agree": 8, "disagree": 0, "too_close_to_tell": 2}}, "PBE0-D3(BJ) against ωB97M-V": {"on_each_member's_sign": {"agree": 5, "disagree": 0}, "on_each_pair's_order": {"agree": 8, "disagree": 0, "too_close_to_tell": 2}, "mean_difference": -20.6, "mean_absolute_difference_as_percent_of_the_mean_size": 4.2, "mean_absolute_difference_in_changes_between_members_as_percent_of_their_mean_size": 10.3}, "r²SCAN-D4 against ωB97M-V": {"on_each_member's_sign": {"agree": 5, "disagree": 0}, "on_each_pair's_order": {"agree": 8, "disagree": 0, "too_close_to_tell": 2}, "mean_difference": -24.5, "mean_absolute_difference_as_percent_of_the_mean_size": 5.0, "mean_absolute_difference_in_changes_between_members_as_percent_of_their_mean_size": 13.0}, "ωB97M(2) against ωB97M-V": {"on_each_member's_sign": {"agree": 5, "disagree": 0}, "on_each_pair's_order": {"agree": 8, "disagree": 0, "too_close_to_tell": 2}, "mean_difference": 2.66, "mean_absolute_difference_as_percent_of_the_mean_size": 0.5, "mean_absolute_difference_in_changes_between_members_as_percent_of_their_mean_size": 9.8}, "CCSD(T) against ωB97M-V": {"on_each_member's_sign": {"agree": 2, "disagree": 0}, "on_each_pair's_order": {"agree": 1, "disagree": 0}, "mean_difference": 12.4, "mean_absolute_difference_as_percent_of_the_mean_size": 2.5, "mean_absolute_difference_in_changes_between_members_as_percent_of_their_mean_size": 76.7}}}, {"quantity": "the length of the bond that breaks, in Å", "methods_and_checks": ["Relaxed in PBE0-D3(BJ), in the DFT code. On 33 measured gas-phase bond lengths, PBE0-D3(BJ) is off by a mean of 0.009 Å (0.5%), and passes the marks that were set beforehand."], "members": [{"member": "HfCp(OiPr)3 (Z = Cp)", "PBE0-D3(BJ)": 1.927}, {"member": "Hf(MeCp)(OiPr)3 (Z = MeCp, methylcyclopentadienyl)", "PBE0-D3(BJ)": 1.925}, {"member": "HfCl(OiPr)3 (Z = Cl)", "PBE0-D3(BJ)": 1.899}, {"member": "Hf(NMe2)(OiPr)3 (Z = NMe2, dimethylamido)", "PBE0-D3(BJ)": 1.929}, {"member": "Hf(OiPr)4 (Z = OiPr, isopropoxo)", "PBE0-D3(BJ)": 1.92}]}]}